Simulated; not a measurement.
{"formula": "La4CoSb2", "space_group": "I4/mmm", "property": "orbital make-up of the electronic states", "method": {"name": "r²SCAN+rVV10, with Löwdin's projections of the states", "program": "our DFT code", "known_error": "In our tests on 61 crystals, our DFT code and VASP agreed within 0.05 eV on a centre and 1 point on a share nine times in ten, but another choice of orbitals often changes a share by 10 to 60% of itself, and typically moves a centre by 0.1 eV, or by 0.3 for an early metal's d and 0.7 for a metal's p."}, "notes": ["Our DFT code projects the states on free atoms' orbitals, made orthogonal by Löwdin's method, and our own script averages over energy, so counts and shares are approximate.", "A shell's centre is the mean energy of the middle 80% of its filled states, over all its element's atoms, and its marks are the means around their 10% and 90% points. Its count includes its share of the bonds, so a formally empty shell has one too.", "Energies are from the Fermi level, and states are counted down to −12 eV, or −17 for La 5d, Sb 5s and Sb 5p. A shell may have gaps between its marks, so its centre is a mean and needn't be a level. Weight in a distant band can pull a mark far out, and the centre too.", "Densities of states are of both spins, and are converged to about 5%, except beside narrow peaks and in dips. Those at the Fermi level are averaged over about 0.1 eV, so beside a steep edge they take in its tail.", "The rest of the states lies in shells that aren't named, such as most elements' outer s, or in no orbital, as between the atoms. Most metals' empty p shells aren't projected on, so their neighbours' counts and shares take in part of that weight.", "The d shell of La is wide enough to take in part of the neighbours' states, so its weight in the filled states and at the Fermi level can be too high.", "The f shell of La is empty in the free atom, so its count is mixed in from other states, and its weight in the filled states and at the Fermi level depends much on the projection.", "These states are calculated without spin–orbit coupling, which would split Sb 5p.", "The remaining notes are on the crystal's structure and ground state.", "r²SCAN puts the magnetic metals Cr, Fe and Co too low in energy beside many of their compounds, so one that has been made can seem unstable, most of all where that element is among its competing phases."], "structure": {"cell": {"a": 4.936, "c": 17.649}, "sites": [["La", "4c", 0, 0.5, 0], ["La", "4e", 0, 0, 0.1717], ["Co", "2a", 0, 0, 0], ["Sb", "4e", 0, 0, 0.3583]], "relaxed_in": "r²SCAN+rVV10", "starting_structure": "a calculated one from the Alexandria database"}, "values": {"filled_shells": {"La 5d": {"electrons_per_atom": 2.2, "centre_eV": -2.19, "lower_mark_eV": null, "upper_mark_eV": -0.3}, "La 4f": {"electrons_per_atom": 0.2, "centre_eV": -1.67, "lower_mark_eV": -2.9, "upper_mark_eV": -0.3}, "Co 3d": {"electrons_per_atom": 7.9, "centre_eV": -2.32, "lower_mark_eV": -3.2, "upper_mark_eV": -1.5}, "Sb 5s": {"electrons_per_atom": 1.5, "centre_eV": -9.28, "lower_mark_eV": -9.5, "upper_mark_eV": -9.1}, "Sb 5p": {"electrons_per_atom": 3.8, "centre_eV": -2.53, "lower_mark_eV": -3.4, "upper_mark_eV": -1.7}}, "states_at_the_fermi_level_per_eV_per_atom": 0.75, "mean_states_per_eV_per_atom_in_ranges_from_the_fermi_level": {"−1.5 to 0 eV": 0.39, "−0.3 to 0 eV": 0.59, "0 to 0.3 eV": 0.82, "0 to 1.5 eV": 1.44}, "shares_at_the_fermi_level_percent": {"La 5d": 75, "La 4f": 7, "Co 3d": 5, "Sb 5p": 4, "the rest": 9}, "states_at_the_fermi_level_per_eV_per_atom_of_its_element": {"La 5d": 0.98, "La 4f": 0.092, "Co 3d": 0.24, "Sb 5s": 0.006, "Sb 5p": 0.11}}, "ground_state": {"method": "r²SCAN+rVV10", "program": "our DFT code", "energy_above_hull_meV_per_atom": 47, "magnetic_order": "none"}, "notes_on_the_results": {"notes": ["Part of La 5d lies far down, among the s bands, which pull its lower mark down to −5.1 eV, so that isn't given as a value.", "Within 1.5 eV of the Fermi level the density of states, per eV and atom and averaged over about 0.1 eV, is highest (5.92) at the upper end of that range. Within 1.5 eV of the Fermi level it is lowest (0.20) at −1.10 eV."]}, "run_times": {"this_property": ["Our DFT code, r²SCAN+rVV10 single point with density of states (7 atoms, 8×8×8 k-mesh, 14×14×14 k-mesh for the density of states): 24 s on 16 vCPUs (AMD EPYC)."]}}